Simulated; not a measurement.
{"formula": "Li3Ge2Cl7", "space_group": "Cmc2_1", "property": "relaxed structure and formation energy", "method": {"name": "r²SCAN", "program": "dft", "known_error": "On oxides and halides in our tests, it missed measured formation enthalpies by 0.07 eV per atom and volumes by 1% on average. Its competing phases and elements may have used any of our builds. Put on one zero, their energies agreed within 0.13 meV per atom in nine of ten, but about one magnetic run in fifty ended in another state."}, "notes": ["The hull is built from a list of measured and predicted phases of these elements, in the same method. Most of those were relaxed by a learned potential and then loosely by DFT, which in a few left the potential's cell as it was.", "A label such as Li1 counts that element's sites, in the structure's order.", "The formation energy is relative to bcc Li, diamond Ge and Cl₂ molecules.", "Our list of phases has no other structure of this formula, so none was compared.", "The gap of a halide in r²SCAN is typically 25 to 35% too narrow, by our tests."], "structure": {"cell": {"a": 22.803, "b": 6.61, "c": 7.16}, "sites": [["Li", "4a", 0, 0.2109, 0], ["Li", "8b", 0.1957, 0.2985, 0.0395], ["Ge", "8b", 0.1059, 0.2443, 0.497], ["Cl", "4a", 0, 0.0888, 0.689], ["Cl", "8b", 0.0837, 0.4166, 0.1089], ["Cl", "8b", 0.1537, 0.1075, 0.7637], ["Cl", "8b", 0.2066, 0.3688, 0.4004]], "relaxed_in": "r²SCAN", "before_relaxation": {"source": "a calculated one from the Alexandria database", "space_group": "Cmc2_1", "cell": {"a": 23.399, "b": 6.857, "c": 6.966}, "sites": [["Li", "4a", 0, 0.2274, 0], ["Li", "8b", 0.2043, 0.3144, 0.0445], ["Ge", "8b", 0.1044, 0.2449, 0.5197], ["Cl", "4a", 0, 0.0882, 0.6748], ["Cl", "8b", 0.0786, 0.4306, 0.1405], ["Cl", "8b", 0.1479, 0.1215, 0.8113], ["Cl", "8b", 0.2078, 0.359, 0.412]]}}, "values": {"formation_energy_eV_per_atom": -1.435, "energy_above_hull_meV_per_atom": 58, "cohesive_energy_eV_per_atom": 3.23, "band_gap_eV": 3.8, "gap_is_direct": false, "least_direct_gap_eV": 3.9, "density_g_per_cm3": 2.55, "volume_Å3_per_atom": 22.48, "magnetic_order": "none", "dimensions_of_bonding": 3, "is_polar": true, "nearest_neighbours_Å": {"Li–Cl": 2.37, "Ge–Cl": 2.38}, "neighbours": {"Li1": "4 Cl (1 at 2.37, 1 at 2.40 and 2 at 2.47 Å) [LiCl₄ tetrahedron, angles 101 to 119°]", "Li2": "5 Cl at 2.43 to 2.72 Å", "Ge": "6 Cl (3 at 2.38 to 2.54 and 3 at 2.96 to 3.06 Å)", "Cl1": "2 Li at 2.37 and 2.40 Å (144° apart) and 2 Ge at 2.96 Å", "Cl2": "2 Ge at 2.43 and 3.05 Å and 2 Li at 2.47 and 2.72 Å", "Cl3": "2 Ge at 2.38 and 3.06 Å and 1 Li at 2.53 Å", "Cl4": "3 Li (1 at 2.43, 1 at 2.64 and 1 at 2.68 Å) and 1 Ge at 2.54 Å"}, "shortest_distances_of_other_pairs_Å": {"Li–Ge": 3.66}, "lowest_mixture_of_other_formulas": [{"formula": "LiCl", "space_group": "Fm-3m", "share_of_atoms": 0.5, "formation_energy_eV_per_atom": -2.071, "structure_is_from": "the Materials Project"}, {"formula": "GeCl4", "space_group": "P2_1/c", "share_of_atoms": 0.417, "formation_energy_eV_per_atom": -1.099, "structure_is_from": "the Materials Project"}, {"formula": "Ge", "share_of_atoms": 0.083}], "energy_above_that_mixture_meV_per_atom": 58}, "notes_on_the_results": {"notes": ["DFT reaches this structure both by itself and after a learned potential has taken the relaxation's first steps. No distortion of lower symmetry was looked for, except any that an order of spins or orbitals brings, so the crystal may be unstable against one.", "Through its 4 Cl, Li1 shares corners with 4 Li (Li–Cl–Li 121 to 144°) and 8 Ge. Through its 5 Cl, Li2 shares edges with 2 Ge, and corners with 7 Li (Li–Cl–Li 108 to 124°) and 3 Ge. Through its 6 Cl, Ge shares edges with 2 Li, and corners with 7 Li and 5 Ge (Ge–Cl–Ge 109 to 128°).", "No moments survive from a start with parallel spins.", "The band gap is indirect, from Γ to a point near k = (1, 0.27, 0.2). The least direct gap lies at a point near k = (0, 0.09, 0). Here k is in the reciprocal axes of the conventional cell."]}, "run_times": {"relaxation_and_ground_state": ["The learned potential PET-MAD, first guess at the structure, which DFT may not use (24 atoms): 15 s on 4 vCPUs (AMD EPYC).", "r²SCAN single point, 2 runs (24 atoms, 20 k-points, spin-polarised): 42 to 64 s each on 4 vCPUs (Intel Xeon).", "r²SCAN single point (24 atoms, 72 k-points): 16 s on 16 vCPUs (Intel Xeon).", "r²SCAN relaxation, 3 runs (24 atoms): from 11 s (15 k-points, 7 steps) to 25 s (20 k-points, 11 steps) on 16 vCPUs (Intel Xeon), summing to 53 s.", "r²SCAN single point with band energies, 3 runs (24 atoms, 20 k-points): from 17 s (bands at 43 k-points) to 18 s (bands at 29 k-points) on 16 vCPUs (Intel Xeon), summing to 52 s.", "Together these used 40 vCPU-minutes."]}}